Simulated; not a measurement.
{"formula": "CaCN2", "space_group": "R-3m", "property": "dielectric response", "method": {"name": "r²SCAN perturbation theory, at 0 K", "program": "dft", "known_error": "In our tests against measurements, in r²SCAN, electronic permittivities of main-group and closed-shell compounds were typically 4% too high (65 crystals), and static ones under 20 were 4% off (85, mostly measured at room temperature)."}, "notes": ["The indices and the reflectance, at normal incidence, hold well below the gap and above the vibrations, and the polarisability is by Clausius and Mossotti's relation. A single permittivity is a mean over directions, and the single index and the reflectance follow from the mean electronic permittivity. The principal indices are listed lowest first, and the birefringence is their spread.", "Tensors have x along a and y in the plane of a and b, and a Born tensor is that of the atom at its site's listed position, with a row for each direction of the field.", "The listed frequencies are harmonic, at Γ and transverse, with each degenerate set given once. Stability away from Γ wasn't calculated.", "The remaining notes are on the crystal's structure and ground state.", "The gap in r²SCAN is typically 20 to 30% too narrow, by our tests."], "values": {"static_permittivity": 7.52, "electronic_permittivity": 3.2, "ionic_permittivity": 4.32, "refractive_index": 1.79, "principal_refractive_indices": [1.622, 1.622, 2.085], "birefringence": 0.463, "reflectance_below_the_gap": 0.08, "electronic_polarisability_Å3_per_formula_unit": 5.85, "static_permittivity_tensor": [[6.15, 0, 0], [0, 6.15, 0], [0, 0, 10.3]], "electronic_permittivity_tensor": [[2.63, 0, 0], [0, 2.63, 0], [0, 0, 4.35]], "born_charges_e": [{"site": "Ca", "mean": 2.51, "tensor": [[2.36, 0, 0], [0, 2.36, 0], [0, 0, 2.82]]}, {"site": "C", "mean": 1.43, "tensor": [[-0.09, 0, 0], [0, -0.09, 0], [0, 0, 4.46]]}, {"site": "N", "mean": -1.97, "tensor": [[-1.13, 0, 0], [0, -1.13, 0], [0, 0, -3.64]]}], "infrared_active_frequencies_cm-1": [257, 281, 665, 2070], "permittivity_that_each_adds": [2.27, 1.76, 0.07, 0.22], "other_optical_frequencies_cm-1": [249, 1322], "highest_polar_longitudinal_frequency_cm-1": 2221}, "measured": ["The measured highest infrared-active phonon that isn't an LO mode is 2031 cm⁻¹, by infrared spectroscopy, on a powder in a KBr pellet (Reckeweg and DiSalvo, Zeitschrift für Naturforschung B, 2008).", "A measured frequency includes anharmonicity, which a harmonic one leaves out, and a mode that the measurement doesn't see can lie higher.", "Measured: highest zone-centre phonon 2031 cm⁻¹ (powder, IR absorption)."], "structure": {"cell": {"a": 3.683, "c": 14.795}, "sites": [["Ca", "3a", 0, 0, 0], ["C", "3b", 0, 0, 0.5], ["N", "6c", 0, 0, 0.417]], "relaxed_in": "r²SCAN", "starting_structure": "a measured one from the Crystallography Open Database"}, "ground_state": {"method": "r²SCAN", "program": "dft", "energy_above_hull_meV_per_atom": 0, "magnetic_order": "none"}, "notes_on_the_results": {"notes": ["Of the 4.32 that the ions add to the mean permittivity, 2.27 comes from the vibration at 257 cm⁻¹ (kinetic energy 50% Ca, 32% N and 19% C) and 1.76 from that at 281 cm⁻¹ (50% Ca, 37% N and 13% C). The polar vibrations' mean frequency, weighted by what each adds and taken over inverse squares, is 276 cm⁻¹.", "The lowest optical vibration's kinetic energy is 100% N, and the highest one's 72% C and 28% N.", "The structure's symmetry forbids piezoelectricity."]}, "run_times": {"this_property": ["r²SCAN DFPT Γ-point phonons, permittivity and Born charges with their ground state (4 atoms, 196 k-points, 256-point k-mesh for the field's response in a reduced basis): 70 s on 4 vCPUs (AMD EPYC)."]}}